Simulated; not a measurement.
{"property": "adsorption energy", "adsorbate": "NO", "adsorbate_name": "nitric oxide", "adsorbate_formula": "NO", "surface": "bare β-Ga₂O₃(010)", "series": ["Adsorption of light diatomic gases on bare β-Ga₂O₃(010), changing the molecule", "Adsorption of NO on bare oxides, changing the oxide", "Adsorption of NO on β-Ga₂O₃(010), changing how the surface is ended"], "definition": "The energy of the slab with one adsorbate, less those of the relaxed clean slab and the free adsorbate, so that a negative one means binding. It has no zero-point, thermal or spin–orbit term.", "method": "Plane-wave PAW DFT, with a dipole correction and Gaussian smearing of 0.01 eV, extrapolated to none. r²SCAN+rVV10 relaxed the slabs at a cutoff of 570 eV with the Γ point. rev-vdW-DF2, RPBE-D3, HSE06-D3 and ωB97M-V are self-consistent single points on those structures, at 510 eV (570 for ωB97M-V). D3 is the dftd3 library's, with zero damping for RPBE and Becke–Johnson damping for HSE06. The free adsorbate is in a box, at Γ. The DFT code's cutoffs are the middle of a smooth edge, and its single points have its search for lower electronic states. Its runs with the adsorbate are spin-polarised, with the total moment held.", "slab": "The slab was cut from the bulk crystal, with 6 planes, of which the lowest 2 are held. Its back is bare and relaxed. Its cell has 48 Ga and 72 O, and one adsorbate on one side, which is 0.73 per nm².", "search": "The learned potential PET-MAD with D3 proposed poses from 80 starts and 24 further moves. DFT took a few steps in 10 trials, and went on to relax 4. The search was for the whole molecule, and didn't look for its reactions, whose products may lie much lower. Starts were put in contact, so a barrier may lie between the gas and a structure here.", "known_errors": "Against 25 measured energies of small molecules on bare MgO, TiO₂ and ZnO, r²SCAN+rVV10 passed our check. It missed them by 0.12 eV on average (20% of their mean), always binding too strongly, and changes between like cases by 0.08 eV (23%). The other methods' errors in the energies were 9% in rev-vdW-DF2, 17% in RPBE-D3, 24% in HSE06-D3 and 19% in ωB97M-V. None of those adsorbates was a radical or a reactive fragment, so this case counts as unchecked. In 76 adsorptions of molecules on silicon and, less often, its oxide and nitride, mostly weak ones, the mean differences from our values corrected to CCSD(T) were 8% (0.05 eV) for r²SCAN+rVV10, 10% for rev-vdW-DF2, 12% for ωB97M-V, 15% for RPBE-D3 and 17% for HSE06-D3. In 70 random cases, two searches that were at least as thorough as this one differed by over 0.05 eV in five (by up to 1.2 eV, or about 50%), and in a sixth only one of them found a minimum with the molecule whole. So a lower structure is missed in a few per cent or more. In 25 cases, 1.3 to 2 times the area moved the energy by 0.02 eV on average (1%), and 0.19 at most. In 27 cases on nine crystalline faces, a slab half as thick again moved it by 0.01 eV on average (1%) and 0.08 at most, but on rutile TiO₂(110) the thickness moved it by up to 0.3 eV (12%).", "notes": ["The energies here count from a higher, metastable form."], "adsorption_energy_eV": {"r²SCAN+rVV10": -0.92, "rev-vdW-DF2": -0.78, "RPBE-D3": -0.43, "HSE06-D3": -0.76, "ωB97M-V": -0.65}, "agreement": "The 5 functionals agree on the sign. They span 0.49 eV, or 53% of r²SCAN+rVV10's value.", "in_r²SCAN+rVV10": {"geometry": {"about": "A bond here is a distance within 0.4 Å of the sum of two covalent radii, or 0.3 Å with H.", "binding": "Its N is bonded to 1 Ga and 1 O of the surface; its O is bonded to 2 Ga of the surface. Within the slab 2 Ga–O bonds opened and 1 Ga–O bond formed.", "bonds_to_the_surface": {"adsorbate N to surface O (which had bonds to 3 Ga)": {"ang": [1.31], "bond_index_ICOBI": [1.35]}, "adsorbate O to surface Ga (which had bonds to 3 O)": {"ang": [2.0, 2.09], "bond_index_ICOBI": [0.46, 0.41]}, "adsorbate N to surface Ga (which had bonds to 6 O)": {"ang": [2.18], "bond_index_ICOBI": [0.34]}}, "height_of_its_lowest_N_over_the_outermost_O_ang": -0.06, "its_most_changed_bonds_free_and_adsorbed_ang": {"N–O": [[1.146, 1.42]]}, "largest_move_in_the_slab_but_for_H_ang": {"Ga": 1.33}, "shortest_distance_to_its_periodic_images_ang": 10.97}, "parts_of_the_energy_eV": {"straining_the_slab": 4.15, "straining_the_adsorbate": 2.14, "joining_the_two_in_those_shapes": -7.21}, "rVV10's_term_within_the_whole_eV": -0.16, "bader_charges_e": {"net_on_the_adsorbate's_atoms": -0.66, "at_its_closest_bonds_before_and_after": {"surface O (which had bonds to 3 Ga)": [-1.25, -0.66], "adsorbate O": [-0.45, -0.81], "surface Ga (which had bonds to 3 O)": [1.85, 1.92], "adsorbate N": [0.45, 0.15]}}, "dipole_of_the_free_adsorbate_debye": 0.18, "shift_of_the_vacuum_level_on_adsorption_eV": 0.08, "moments_muB": {"free_adsorbate": 1.0, "clean_slab": 0.0, "slab_with_the_adsorbate": 1.0, "of_which_on_the_adsorbate_by_hirshfeld": 0.63, "largest_on_an_atom_of_the_slab": {"O": 0.27}}, "vibrations": {"about": "Harmonic and unscaled. The slab is fixed but for atoms bonded to the adsorbate (unless 6.5 or more times as heavy as their partner), so some modes are partly the slab's. The zero-point change is with all of it fixed. The adsorbed list has only modes with over 12% of their kinetic energy on the adsorbate. Modes against the surface are rough, and those under 100 cm⁻¹ aren't listed.", "free_per_cm": [1957], "adsorbed_per_cm": [1204, 879, 697, 441, 412, 339, 323, 310, 301, 256, 250, 219], "change_of_zero_point_energy_on_adsorption_eV": 0.09}, "other_relaxed_structures": [{"binding": "Its N is near enough to the surface's Ga for a long or partial bond.", "closest_bonds": ["adsorbate N to surface Ga (which had bonds to 3 O), 2.46 Å"], "energy_from_the_same_zero_eV": -0.68}, {"binding": "Its N is bonded to 1 O of the surface; its O is bonded to 2 Ga of the surface. Within the slab 1 Ga–O bond opened and 1 Ga–O bond formed.", "closest_bonds": ["adsorbate N to surface O (which had bonds to 3 Ga), 1.36 Å", "adsorbate O to surface Ga (which had bonds to 3 O), 1.96 Å"], "energy_from_the_same_zero_eV": -0.62}, {"binding": "Its N is bonded to 1 Ga and 1 O of the surface; its O is bonded to 1 Ga of the surface. Within the slab 2 Ga–O bonds opened and 2 Ga–O bonds formed.", "closest_bonds": ["adsorbate N to surface O (which had bonds to 2 Ga), 1.31 Å", "adsorbate O to surface Ga (which had bonds to 4 O), 1.85 Å"], "energy_from_the_same_zero_eV": -0.08}], "structure": {"about": "In Å, from the slab's nearest atom, with z along the outward normal.", "cell_ang": [[11.595, 0.0, 0.0], [-2.913, 11.854, 0.0], [0.0, 0.0, 25.0]], "adsorbate": ["N 0.24 1.00 -0.82", "O -0.01 2.24 -0.16"], "nearest_atoms_of_the_slab": ["O 0.00 0.00 0.00", "Ga -1.87 2.49 -0.86", "Ga 1.27 3.69 -0.95", "Ga 1.73 0.87 -2.39", "Ga 0.04 -1.53 -1.11", "O 2.83 0.82 -0.87", "O 1.47 2.76 -2.53", "O -1.21 2.84 -2.56", "O -0.02 4.99 -0.96", "O 1.45 -1.11 -2.37", "O -2.88 1.06 -0.82", "O -1.22 -1.24 -2.47", "O 0.25 0.65 -3.96", "O -2.58 4.28 -0.84", "Ga -1.29 1.70 -3.97", "Ga -1.40 4.71 -2.47", "O 2.89 4.40 -0.69"]}}, "orbital_levels_from_the_vacuum_eV": {"about": "A thin slab's edges differ from a thick crystal's, and may be those of either face. An empty level within 1.2 eV of the vacuum is left out.", "r²SCAN+rVV10": {"clean_slab_over_the_whole_zone": {"highest_filled": -6.41, "lowest_empty": -4.49}, "free_adsorbate": {"highest_filled": -4.91, "lowest_empty": -3.91}, "with_the_adsorbate_on_the_mesh": {"highest_filled": -6.13, "lowest_empty": -4.55, "shares_of_those_on_the_adsorbate": [0.56, 0.01]}}, "HSE06": {"clean_slab_over_the_whole_zone": {"highest_filled": -7.19, "lowest_empty": -4.08}, "free_adsorbate": {"highest_filled": -5.95, "lowest_empty": -3.13}, "with_the_adsorbate_on_the_mesh": {"highest_filled": -6.93, "lowest_empty": -4.16, "shares_of_those_on_the_adsorbate": [0.57, 0.01]}}}, "runs_below": "They are those on the slab with its adsorbate, and any that ran out of memory. The references' had like inputs, and are left out with their warnings. The first steps were stopped after six on purpose, which the DFT code can call a failure.", "run_times": ["search for poses with the learned potential PET-MAD-S 1.6.0 and D3 (122 atoms): 622 s on 16 vCPUs (Intel Xeon).", "r²SCAN+rVV10 first steps from several poses in the DFT code, 3 runs (122 atoms): 636 to 817 s each on 8 vCPUs (AMD EPYC, Intel Xeon).", "r²SCAN+rVV10 relaxation, 4 runs (122 atoms): 134 to 301 s each on 8 vCPUs (AMD EPYC, Intel Xeon).", "r²SCAN+rVV10 forces at displaced structures, for vibrations, in the DFT code (122 atoms): 5,290 s on 8 vCPUs (Intel Xeon).", "r²SCAN+rVV10 single point, 4 runs (122 atoms): 141 to 1,399 s each on 8 vCPUs (AMD EPYC, Intel Xeon).", "rev-vdW-DF2 and RPBE single points (122 atoms): 184 s on 8 vCPUs (AMD EPYC).", "HSE06 single point (122 atoms): 871 s on 8 vCPUs (AMD EPYC).", "run in the DFT code that needed more memory: 674 s on 8 vCPUs (AMD EPYC).", "ωB97M-V single point (122 atoms): 1,592 s on 16 vCPUs (AMD EPYC)."]}